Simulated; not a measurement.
{"fragment": "CF3C(O)2CC(CF3)O", "formula": "C5O3F6", "face": "Rh(211)", "about": "Part of a network of reactions for the thermal atomic layer deposition of Rh on itself. The slab was cut from the crystal at rev-vdW-DF2's lattice (a = 3.811 Å), and is 8.4 Å thick, with its lowest 50% of atoms held. It has (111) terraces three atoms wide, between (100) steps. In rev-vdW-DF2's tests of this slab with Cl, CO and an adatom, a finer k-mesh than the energies' moved an energy of adsorption by up to 0.02 eV (1.3%), a wider cell (where the site was the same) by 0.006 eV (0.4%), and more held layers by 0.03 eV (1.7%), where the percentages are of those energies' mean size. The clean slab has no moment in rev-vdW-DF2, but r²SCAN+rVV10 has a magnetic state that is 2 meV an atom lower, which isn't used.", "method": "Plane-wave PAW DFT. rev-vdW-DF2 made the structures and vibrations, from starts that learned potentials proposed, and r²SCAN+rVV10, optB88-vdW and RPBE are single points on those structures. optB88-vdW is close kin to rev-vdW-DF2, so their agreement shows little, and RPBE has no dispersion, so it binds large fragments too weakly. A star marks what is adsorbed. Each fragment is alone in its cell on a clean face, where a film that grows is crowded and rough. Energies are electronic, with no zero-point energy unless they say so. The slab is Rh120, with its lowest 60 atoms held, in a cell of 1.78 nm² by 25 Å, with a dipole correction. Its k-mesh is 2×2 shifted for structures and 2×2 shifted for energies, which are extrapolated from a Gaussian smearing of 0.2 eV. Each energy had a search for lower electronic states. rev-vdW-DF2's also tested for a magnet, and the other methods have spin only where it found one. Free molecules and solids were relaxed in rev-vdW-DF2 too, in cells and meshes of their own, and each method has one cutoff for them and the slab. Atoms count as bonded within 1.22 times the sum of their covalent radii plus 0.1 Å, and hollows of different stacking aren't told apart. Wavenumbers are with the slab held still, so by the reduced mass the stretch of a bond to one of its atoms is too low, by up to about half where that atom is much the lighter.", "search": "The learned potential PET-MAD relaxed 112 starts, which were made by docking it at random sites. It then tried 96 changes to the lowest. Another learned potential relaxed 144 more starts. DFT relaxed 4 of the proposed structures.", "known_errors": ["Against 9 binding energies of H, O and small molecules on Ru, Rh and Ir, derived from measurements, the mean absolute error was 0.33 eV (29% of the mean size) in rev-vdW-DF2, 0.49 (43%) in r²SCAN+rVV10, 0.33 (29%) in optB88-vdW and 0.29 (25%) in RPBE. In rev-vdW-DF2, all of them were too strong. RPBE's error is mostly that of NH₃ and two alkanes, which it binds too weakly or not at all. In rev-vdW-DF2, 7 differences between them of over 0.2 eV (0.61 on average) were 25% off, and 100% had the right sign. So rev-vdW-DF2 missed our pass mark (0.2 eV and 25%, with differences under 50% off and 85% right in sign). Trends between faces are barely tested. No measured case had a halogen, a precursor or a large ligand, or was on Mo or a compound.", "A random 75 early fragments were searched again, about three times as hard and from another seed. In rev-vdW-DF2 that found a state over 0.1 eV lower (3% of a mean formation energy) in 6 of them, by at most 0.8 eV. The larger ones among them had had about 50 to 65 starts on PET-MAD, where later ones have 112."], "first_starts_that_became_something_else_on_PET-MAD": {"CF3C(O)CC(CF3)O* + O*": 20, "CF3C(O)C(O)C(CF3)O*": 13, "CF3C(O)COC(CF3)O*": 2, "cyclo[C(C(CF3)(O))C(CF3)(O)O]*": 2, "others": 2}, "formation_energy_eV": {"reaction": "3 H2O(g) + 5 CH4(g) + 6 HF(g) → CF3C(O)2CC(CF3)O* + 16 H2(g)", "rev-vdW-DF2": 9.62, "r²SCAN+rVV10": 9.84, "optB88-vdW": 9.27, "RPBE": 13.61, "range": "4.34 eV, 41% of their mean size (0.57 eV without RPBE)", "signs": "agree"}, "in_rev-vdW-DF2": {"bonded": "O to 1 Rh (×2); C to 2 Rh; O to 2 Rh", "bonds_to_the_slab_Å": {"O1–Rh(s)": [2.12], "C3–Rh(s)": [2.05, 2.08], "O5–Rh(s)": [2.02], "O6–Rh(s)": [2.06, 2.08]}, "own_bonds_Å": {"O1–C2": 1.26, "C2–C3": 1.47, "C3–C4": 1.58, "C4–O5": 1.36, "C4–O6": 1.42, "C4–C7": 1.56, "C7–F8": 1.36, "C7–F9": 1.34, "C7–F10": 1.35, "C2–C11": 1.55, "C11–F12": 1.34, "C11–F13": 1.38, "C11–F14": 1.34}, "bader_charge_e": -1.44, "bader_charges_e": {"O1": -1.03, "C2": 0.85, "C3": -0.22, "C4": 1.08, "O5": -0.96, "O6": -0.92, "C7": 1.76, "F8": -0.63, "F9": -0.62, "F10": -0.63, "C11": 1.76, "F12": -0.63, "F13": -0.62, "F14": -0.61}, "work_function_eV": {"clean": 5.14, "with_it": 5.48}, "d_band_centre_of_the_bonded_atoms_when_clean_eV": -1.78, "largest_move_of_a_slab_atom_Å": 0.13, "wavenumbers_cm-1": "51 59 64 80 88 107 124 161 165 189 226 234 240 285 336 355 400 457 469 480 499 510 529 588 591 602 681 688 715 775 796 870 923 990 1040 1082 1098 1125 1152 1198 1206 1437", "poses_and_their_eV_above_it_on_the_structures_mesh": [["O to 1 Rh (×2); C to 2 Rh; O to 2 Rh", 0.0], ["O to 1 Rh (×2); C to 1 Rh; C to 2 Rh; O to 2 Rh", 0.01], ["O to 2 Rh (×2); C to 1 Rh; C to 2 Rh; O to 1 Rh", 0.04], ["O to 2 Rh (×3); C to 1 Rh; C to 2 Rh", 0.12]], "structure_Å": "O1 0.00 0.00 1.27; C2 -1.18 0.35 1.53; C3 -1.93 1.38 0.80; C4 -1.66 2.83 1.35; O5 -0.34 3.11 1.23; O6 -2.45 3.80 0.65; C7 -2.05 3.06 2.84; F8 -3.37 2.83 3.06; F9 -1.79 4.33 3.21; F10 -1.35 2.24 3.66; C11 -1.78 -0.44 2.74; F12 -2.97 0.03 3.13; F13 -1.96 -1.76 2.37; F14 -0.94 -0.45 3.78; Rh(s) 0.87 0.36 -0.63; Rh(s) -1.54 1.29 -1.24; Rh(s) -3.75 0.81 0.04; Rh(s) 0.37 3.06 -0.66; Rh(s) -2.06 3.95 -1.39; Rh(s) -4.39 3.45 0.02"}, "run_times": ["a search for a fragment's poses with the learned potential PET-MAD (134 atoms): 1,325 s on 16 vCPUs (AMD EPYC).", "relaxations with a learned potential, and not DFT (134 atoms): 26 s on one shared H100.", "rev-vdW-DF2 relaxation of a slab, 5 runs (120 to 134 atoms): 124 to 678 s each on 16 vCPUs (AMD EPYC, Intel Xeon).", "rev-vdW-DF2 single point on a slab, with a search for lower electronic states, 4 runs (120 to 134 atoms): 351 to 786 s each on 16 vCPUs (AMD EPYC, Intel Xeon).", "r²SCAN+rVV10 single point on a slab, with a search for lower electronic states, 2 runs (120 to 134 atoms): 295 to 426 s each on 16 vCPUs (AMD EPYC, Intel Xeon).", "optB88-vdW single point on a slab, with a search for lower electronic states, 2 runs (120 to 134 atoms): 85 to 380 s each on 16 vCPUs (AMD EPYC, Intel Xeon).", "RPBE single point on a slab, with a search for lower electronic states, 2 runs (120 to 134 atoms): 68 to 174 s each on 16 vCPUs (AMD EPYC, Intel Xeon).", "rev-vdW-DF2 force constants of an adsorbate by finite differences in the DFT code, 3 runs (134 atoms): 2,488 to 2,860 s each on 16 vCPUs (AMD EPYC, Intel Xeon)."]}